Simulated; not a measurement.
{"material": "amorphous Al₄₉Mg₂₆Si₁₃Y₁₂ oxide", "family": "silicate glasses and oxynitrides", "design": {"base": "Al", "second": "Si", "second_percent": 13, "third": "Y", "third_percent": 12, "fourth": "Mg", "fourth_percent": 26, "nitrogen": 0}, "nominal_atomic_percent": {"Al": 20.12, "Mg": 10.68, "O": 58.93, "Si": 5.34, "Y": 4.93}, "method": "One cell of this glass, which learned potentials quenched from the melt and DFT then relaxed. One cell's values scatter about the glass's. Springs kept the hot anions from pairing. So fast a quench leaves more disorder than a real glass has, and the composition may really crystallise or unmix. VASP then calculated the cells in r²SCAN+rVV10 at one k-point, without spin. A cell counts as relaxed if no force is over 0.15 eV/Å. A learned potential proposes how the ions follow a strain or a field, and directions in which it slides are pinned. That can leave one cell's modulus a fifth too high. The moduli are Voigt's averages, an upper bound. Neighbours are counted within 1.32 times the cation's usual distance to its three nearest anions, and their means are over the cations. The mean bond length averages each kind of bond's median. The formation energy is from the elements' crystals and molecules, whose runs had their own cutoff and k-meshes, with no correction. The electrons' responses are plain r²SCAN's. The spectrum is of independent electrons on a finer mesh, with the empty bands raised by HSE06's shift. Tauc's line is fitted where α is 30,000 to 200,000 per cm, and no gap is given where it ends well below the cells' lowest transitions. The index is at 633 nm, from ε∞ in a finite field, with that spectrum's dispersion.", "check_against_measurements": {"summary": "Against measurements on dense films and bulk glasses of oxides and oxynitrides, this method's mean error, and its root-mean-square error in a change, were: density 1% low and 5% (45 cases); Young's modulus 18% low and 21% (29 cases); index 1% high and 3% (34 cases); dielectric constant κ 3% low and 37% (76 cases); Tauc gap 13% low and 23% (31 cases, and 1 with no value). Over amorphous materials of all sorts, they were 1% high and 2% for 50 bond lengths, and 1% high and 13% for 53 coordination numbers. No formation energy or thermal conductivity was compared.", "properties": {"density": {"bar": "met", "least_change_taken_as_resolved": "12%"}, "Young's modulus": {"bar": "missed, with an error in a change of 21% (23% among films), against a bar of 11% and 64% for predicting no change", "least_change_taken_as_resolved": "26%"}, "refractive index": {"bar": "missed, with an error in a change of 4.1% among films, against a bar of 3.5% and 19% for predicting no change", "least_change_taken_as_resolved": "7%"}, "dielectric constant κ": {"bar": "missed, with an error in a change of 37% (45% among films), against a bar of 15% and 90% for predicting no change", "least_change_taken_as_resolved": "45%"}, "Tauc gap": {"bar": "missed, with an error in a change of 23%, against a bar of 9% and 39% for predicting no change", "least_change_taken_as_resolved": "26%"}, "mean bond length": {"bar": "missed, with an error in a change of 2.7% among films, against a bar of 2% and 22% for predicting no change", "least_change_taken_as_resolved": "4%"}, "mean coordination number": {"bar": "missed, with an error in a change of 13% (15% among films), against a bar of 10% and 69% for predicting no change", "least_change_taken_as_resolved": "17%"}}}, "atoms_in_the_cell": {"Al": 19, "Mg": 11, "O": 57, "Si": 5, "Y": 5}, "density_g_per_cm3": 3.183, "youngs_modulus_gpa": 106.062, "mean_coordination": 4.7, "mean_bond_length_angstrom": 1.928, "formation_energy_ev_per_atom": -3.19, "static_dielectric_constant": 8.062, "refractive_index": 1.666, "tauc_gap_ev": 5.6, "bulk_modulus_gpa": 89.154, "shear_modulus_gpa": 40.739, "electronic_dielectric_constant": 2.731, "hse06_gap_between_levels_at_gamma_ev": 5.208, "failures": [], "structure_from_the_learned_potential": {"cubic_cell_side_angstrom": 10.602, "positions_angstrom": {"Al": [[0.157, 0.749, 5.946], [1.937, 4.66, 1.099], [7.964, 7.397, 3.623], [1.452, 0.315, 8.538], [8.012, 9.979, 4.294], [2.847, 6.94, 2.97], [3.278, 4.42, 9.103], [9.484, 1.298, 9.16], [7.087, 5.079, 5.494], [8.468, 1.34, 2.025], [5.273, 5.852, 3.101], [8.505, 4.993, 7.944], [5.695, 3.525, 7.445], [2.355, 1.719, 1.576], [2.368, 1.101, 4.595], [8.332, 8.749, 1.378], [0.583, 3.082, 8.187], [2.228, 6.885, 7.978], [0.139, 5.5, 9.261]], "Mg": [[5.669, 8.591, 1.309], [0.143, 6.981, 1.399], [4.56, 6.424, 10.437], [4.052, 1.398, 9.25], [7.497, 3.692, 2.977], [2.261, 9.241, 5.709], [10.05, 8.694, 9.261], [2.895, 9.443, 0.828], [5.198, 0.244, 6.31], [9.874, 3.521, 0.81], [3.974, 5.964, 6.138]], "O": [[1.911, 7.939, 1.76], [4.863, 10.287, 8.099], [5.56, 4.237, 2.582], [8.125, 4.521, 1.171], [7.818, 3.61, 4.945], [6.569, 0.182, 4.869], [4.407, 8.317, 10.009], [8.517, 1.267, 0.254], [3.046, 1.913, 3.226], [2.008, 5.368, 2.679], [7.905, 0.647, 8.574], [3.145, 8.357, 7.5], [4.566, 3.334, 8.76], [4.425, 9.903, 1.949], [5.694, 2.039, 6.607], [1.109, 10.469, 4.462], [10.164, 2.85, 9.648], [0.373, 5.309, 0.445], [10.582, 10.571, 9.357], [1.586, 0.18, 1.496], [3.655, 2.058, 0.514], [7.417, 3.688, 7.79], [4.063, 6.408, 4.261], [5.908, 1.375, 10.126], [8.105, 6.139, 6.582], [2.749, 10.116, 9.479], [5.538, 4.894, 6.316], [4.563, 6.914, 1.855], [10.058, 1.83, 7.334], [0.075, 5.407, 4.629], [10.175, 4.652, 7.73], [1.706, 7.701, 4.357], [1.174, 2.211, 5.31], [6.169, 5.3, 10.211], [8.751, 5.771, 9.536], [1.595, 4.457, 8.862], [8.141, 8.321, 5.174], [9.894, 8.568, 0.593], [9.16, 0.338, 5.304], [10.419, 7.552, 6.127], [2.001, 6.156, 6.377], [6.81, 1.866, 2.314], [1.185, 10.283, 6.944], [0.81, 7.131, 8.956], [8.915, 10.355, 2.66], [8.701, 8.371, 7.921], [7.462, 7.153, 0.929], [9.423, 2.703, 2.623], [3.437, 4.819, 0.219], [1.241, 3.101, 1.528], [2.031, 1.952, 8.41], [7.161, 9.684, 0.282], [6.912, 6.044, 3.973], [3.665, 0.07, 5.159], [7.105, 8.747, 2.877], [3.701, 5.98, 8.391], [9.504, 7.556, 2.858]], "Si": [[3.906, 9.186, 8.731], [0.846, 6.62, 5.288], [7.624, 5.721, 0.19], [8.848, 7.681, 6.537], [7.224, 0.497, 10.065]], "Y": [[0.623, 3.605, 3.706], [7.866, 1.841, 6.342], [5.088, 0.756, 3.225], [0.449, 9.448, 2.702], [5.461, 3.287, 0.609]]}}, "structure_relaxed_by_dft": {"cubic_cell_side_angstrom": 10.591, "positions_angstrom": {"Al": [[0.156, 0.74, 5.94], [1.935, 4.655, 1.109], [7.953, 7.39, 3.619], [1.45, 0.327, 8.535], [8.0, 9.967, 4.28], [2.845, 6.932, 2.976], [3.272, 4.409, 9.094], [9.472, 1.314, 9.14], [7.074, 5.077, 5.48], [8.466, 1.332, 2.012], [5.264, 5.842, 3.104], [8.49, 4.986, 7.935], [5.688, 3.52, 7.443], [2.352, 1.717, 1.572], [2.369, 1.096, 4.596], [8.328, 8.744, 1.375], [0.581, 3.099, 8.164], [2.217, 6.856, 7.976], [0.127, 5.495, 9.258]], "Mg": [[5.668, 8.576, 1.316], [0.144, 6.978, 1.394], [4.556, 6.412, 10.429], [4.052, 1.394, 9.244], [7.492, 3.673, 2.972], [2.267, 9.229, 5.708], [10.04, 8.697, 9.244], [2.896, 9.429, 0.826], [5.197, 0.236, 6.303], [9.869, 3.517, 0.81], [3.978, 5.978, 6.144]], "O": [[1.914, 7.927, 1.759], [4.871, 10.264, 8.093], [5.559, 4.226, 2.582], [8.129, 4.52, 1.176], [7.807, 3.608, 4.939], [6.563, 0.192, 4.86], [4.39, 8.302, 10.004], [8.511, 1.269, 0.242], [3.038, 1.909, 3.223], [2.019, 5.358, 2.691], [7.897, 0.652, 8.549], [3.136, 8.336, 7.493], [4.559, 3.326, 8.755], [4.421, 9.889, 1.945], [5.68, 2.035, 6.596], [1.112, 10.453, 4.465], [10.147, 2.869, 9.627], [0.377, 5.306, 0.452], [10.569, 10.572, 9.352], [1.584, 0.177, 1.496], [3.653, 2.053, 0.513], [7.408, 3.674, 7.802], [4.068, 6.423, 4.267], [5.903, 1.377, 10.108], [8.087, 6.134, 6.575], [2.751, 10.114, 9.464], [5.531, 4.885, 6.308], [4.562, 6.902, 1.852], [10.052, 1.828, 7.325], [0.06, 5.396, 4.618], [10.159, 4.656, 7.71], [1.696, 7.691, 4.353], [1.176, 2.204, 5.313], [6.165, 5.291, 10.201], [8.746, 5.767, 9.528], [1.592, 4.474, 8.845], [8.127, 8.319, 5.169], [9.884, 8.556, 0.583], [9.151, 0.337, 5.287], [10.4, 7.54, 6.124], [1.995, 6.137, 6.368], [6.808, 1.852, 2.301], [1.189, 10.272, 6.945], [0.798, 7.129, 8.947], [8.912, 10.339, 2.647], [8.677, 8.379, 7.912], [7.449, 7.15, 0.937], [9.415, 2.693, 2.618], [3.428, 4.812, 0.221], [1.236, 3.094, 1.526], [2.029, 1.966, 8.404], [7.157, 9.673, 0.277], [6.897, 6.045, 3.969], [3.668, 0.056, 5.149], [7.105, 8.752, 2.878], [3.705, 5.968, 8.378], [9.497, 7.546, 2.857]], "Si": [[3.899, 9.17, 8.718], [0.838, 6.607, 5.283], [7.618, 5.717, 0.195], [8.826, 7.677, 6.53], [7.217, 0.496, 10.042]], "Y": [[0.619, 3.594, 3.71], [7.851, 1.83, 6.332], [5.08, 0.762, 3.221], [0.453, 9.433, 2.703], [5.459, 3.283, 0.605]]}}, "run_times": ["melt and quench on the learned potential PET-MAD-S 1.6 (with VASP's single points, to correct its pressure), 6 runs (97 to 102 atoms): 5,836 to 8,168 s each on 4 vCPUs (AMD EPYC).", "r²SCAN+rVV10 relaxation in VASP, 6 runs (97 to 102 atoms): 218 to 480 s each on 16 vCPUs (AMD EPYC, Intel Xeon).", "r²SCAN response to a field in VASP, 4 runs (97 to 102 atoms): 741 to 1,125 s each on 16 vCPUs (AMD EPYC, Intel Xeon).", "r²SCAN+rVV10 force constants in VASP, 4 runs (97 to 102 atoms): 361 to 935 s each on 16 vCPUs (AMD EPYC, Intel Xeon).", "r²SCAN+rVV10 elastic constants in VASP, 6 runs (97 to 102 atoms): 665 to 1,577 s each on 16 vCPUs (AMD EPYC, Intel Xeon).", "HSE06 levels in VASP, 4 runs (97 to 102 atoms): 111 to 201 s each on 16 vCPUs (Intel Xeon).", "r²SCAN optical spectrum in VASP, 4 runs (97 to 102 atoms): 427 to 629 s each on 16 vCPUs (AMD EPYC, Intel Xeon)."]}